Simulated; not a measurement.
{"formula": "Cu2ZnGeS4", "space_group": "I-42m", "property": "point defect", "of": {"defect": "N on S's site"}, "method": {"name": "r²SCAN supercell at one k-point, searched from several starting structures in PBEsol, corrected for its size, and set against HSE06's band edges", "program": "VASP 6.6.1, with our DFT code for the band edges and the permittivity, and pydefect 0.10.1 for the correction", "known_error": "Twenty-four acceptors' levels were 0.26 eV from measured ones on average, and mostly too deep; formation energies were 0.5 eV off for Schottky and Frenkel pairs, nearly all in halides, and a like calculation of neutral oxygen vacancies was 0.8 eV off."}, "notes": ["Charges from +1 to −1 were calculated, in a supercell of 48 atoms whose images lie 9.9 Å apart. There, at one mean-value k-point, away from Γ, VASP relaxed six defect structures with PBEsol, and then, with r²SCAN, the best at each charge that the defect held. A relaxation stops, often at its first step in the second functional, once it is predicted to gain under 4 meV more in the first or 8 meV in the second, and that gain is counted. One that runs out of steps may have up to 50 meV left. The size correction (after Kumagai and Oba) uses a static permittivity of 10.0 to 10.7 by axis.", "N₂ is taken as no richer than at 1000 K and 1 bar, and all else is at 0 K.", "The remaining notes are on the crystal's structure and ground state.", "r²SCAN puts Cu's and Ag's filled d levels too high, so such a compound's gap is typically 0.6 to 1.1 eV too narrow, and can close."], "caution": "Some of these results are doubtful; see the notes after them.", "structure": {"cell": {"a": 5.28, "c": 10.626}, "sites": [["Cu", "4d", 0, 0.5, 0.25], ["Zn", "2a", 0, 0, 0], ["Ge", "2b", 0, 0, 0.5], ["S", "8i", 0.2422, 0.2422, 0.373]], "relaxed_in": "r²SCAN", "starting_structure": "a calculated one from the Materials Project"}, "values": {"host_band_gap_eV": 1.64, "stable_charges": [0, -1], "transition_levels": [{"charges": "0/-1", "above_valence_band_eV": 0.76, "below_conduction_band_eV": 0.88}], "formation_energy_with_fermi_level_at_valence_band_top_eV": {"0": 2.4, "-1": 3.15}, "formation_energy_with_fermi_level_in_mid_gap_eV": 2.33, "growth_for_these_energies": {"favours_the_defect": "most", "chemical_potentials_from_elements_at_0_K_eV": {"N": -1.03, "S": -0.66}, "in_equilibrium_with": ["elemental Ge", "N₂ gas at 1000 K and 1 bar", "solid ZnS from the Materials Project", "solid Cu₅Ge₂S₇ (structure by analogy)"]}, "unpaired_electrons": {"0": 1, "-1": 0}}, "ground_state": {"method": "r²SCAN", "program": "our DFT code", "energy_above_hull_meV_per_atom": 0, "magnetic_order": "none"}, "notes_on_the_results": {"notes": ["Aligned by the mean electrostatic potential, HSE06's valence-band top lies 0.67 eV below r²SCAN's, and its conduction-band bottom 0.16 eV above r²SCAN's, whose gap is 0.81 eV with the supercell's settings. Unless it is said below, a deep level stays put while those edges move, so its depth changes by that edge's shift.", "At a charge of −1, it has 1 Ge at 1.83 Å, 2 Cu at 1.99 Å and 1 Zn at 1.98 Å, where S had 1 Ge at 2.26 Å, 2 Cu at 2.28 Å and 1 Zn at 2.35 Å. At a charge of 0, with one unpaired electron and 60% of the atoms' spin on two Cu and one N, it has 1 Ge at 1.86 Å, 2 Cu at 1.96 Å and 1 Zn at 2.00 Å, where S had 1 Ge at 2.26 Å, 2 Cu at 2.28 Å and 1 Zn at 2.35 Å.", "The following capture's numbers are only for information, and aren't settled, since its level may in truth be shallow. At a charge of 0 the defect can capture an electron from the conduction-band bottom, which frees 0.88 eV. The atoms then move, by 1.7 amu^½ Å in mass-weighted distance, and give 0.13 eV to phonons, so the emission peaks at 0.75 eV. Of that relaxation, 0.06 eV is the correction for the cell's size, mostly for the ions' polarisation beyond it. The motion and its forces are only those within the cell. They relax too little within the cell for the phonons' energy to be told from noise, but by a classical estimate the band is 0.19 eV wide at half its height at 300 K. As it came, that energy is 36 meV, for a Huang–Rhys factor of 3.7, which is only for information. The two states' parabolas cross 1.1 eV up, which is the classical barrier to capture without light. Any error in HSE06's gap passes into these energies.", "With the Fermi level at the valence-band top, the formation energy is 3.56 eV at a charge of +1. By these runs that charge is never stable, and in a larger cell the defect may not keep it.", "The depth of the level (0/−1) is nearly all the valence-band top's move to HSE06's and the size correction, so it may in truth be shallow. Only the nearest neighbours are listed, so longer bonds may be left out.", "Another form of this crystal is 5 meV per atom lower, so this one may be unstable to a distortion that this supercell can't hold."]}, "run_times": {"this_property": ["Our DFT code, r²SCAN single point (8 atoms, 75 k-points): 4 s on 4 vCPUs (AMD EPYC).", "Our DFT code, HSE06 single point with band energies (8 atoms, 5×5×5 k-mesh, bands at 1 k-point): 28 s on 16 vCPUs (AMD EPYC).", "Our DFT code, r²SCAN single point with band energies (8 atoms, 147 k-points, bands at 4 k-points): 6 s on 4 vCPUs (AMD EPYC).", "Our DFT code, r²SCAN DFPT Γ-point phonons, permittivity and Born charges with their ground state (8 atoms, 245 k-points, 2,400-point non-uniform k-mesh for the field's response in a reduced basis): 9.8 min on 16 vCPUs (AMD EPYC).", "pydefect, finite-size charge corrections, 12 runs: 2 to 4 s each on 4 vCPUs (AMD EPYC), summing to 36 s.", "Its runs, timed or not, include those on the perfect crystal, and any on an element, but not those behind its hull of competing phases."]}}